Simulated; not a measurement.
{"material": "Sn(100) on ZrO₂(101) (tetragonal zirconia structure)", "family": "metal films on oxides and halides", "design": {"metal": "Sn(100)", "substrate": "t-ZrO2(101)"}, "interface": "Sn(100) on ZrO₂(101) (tetragonal zirconia structure)", "metal_structure": "β-tin", "model": "A clean film on a clean face, at 0 K. It is strained to a common cell with at least six of its atoms to a layer, and never to a smaller one or a multiple of that, even where the two lattices match, so it usually meets the face at many different sites. The work of adhesion is the work to part them, or twice the metal's surface energy if that is less. The contact angle follows from it by the Young–Dupré equation.", "method": "r²SCAN+rVV10 with PAW at 450 eV, in the DFT code. The learned potential PET-MAD searched for the face's reconstruction and the film's placing, and DFT relaxed the lowest that it found, with the ceramic's lower half held and the film's outer layers rigid. There is no dipole correction. Each material's crystal and surface energy, and an insulator's band edges, were calculated once beforehand, and aren't among this design's timed runs.", "check_against_measurements": {"summary": "The work of adhesion was compared with published wetting, mostly read at second hand (Harding 1970, Ogino 1973, Li 1992, Gladkikh 2015, and others). Nearly all is of liquid drops, whose works were divided by 0.78, the median ratio of the liquids' measured tensions to the calculated surface energies. On 46 pairs, changes were 0.73 J/m² off, against 0.84 for predicting none, but changes of substrate alone were no better than predicting none, and Fe, Co and Ni on silica came out about 1 J/m² too low. So the least change is supported only for a change of metal. A single contact angle, fitted to all pairs, does better, at 0.60. Pairs that reacted in the laboratory were left out, though some are allowed here, such as Ti on MgO. The angle was not scored, and the height and the barrier are unchecked. Three pairs that were found later, on Y₂O₃ and BaTiO₃, were missed by 0.4 to 0.6 J/m², and leave those figures nearly as they are. Only 16 of the listed crystals were compared, so the rest are unchecked, as are films of Sb, Bi and compounds.", "properties": {"work of adhesion": {"bar": "missed, with an error in a change of 0.73 J/m² where at most 0.45 was allowed, and 73% of signs right where 80% were needed", "least_change_taken_as_resolved": "0.8 J/m²"}}, "failed": {"a work of adhesion's change between two substrates": "an error in a change of 0.68 J/m², against a bar of 0.45 and 0.60 for predicting no change"}}, "work_of_adhesion_J_per_m2": 0.53, "work_to_part_J_per_m2": 0.53, "work_to_part_before_sides_relax_J_per_m2": 0.83, "work_to_part_by_PET_MAD_J_per_m2": 0.19, "given_back_as_sides_relax_J_per_m2": {"film": 0.07, "ceramic": 0.23}, "contact_angle_degrees": 97, "metal_surface_energy_J_per_m2": 0.59, "ceramic_surface_energy_mean_of_both_faces_J_per_m2": 1.48, "first_layer_above_highest_ceramic_atom_angstrom": 2.36, "first_layer_to_nearest_ceramic_atom": {"Sn–O": {"least_angstrom": 2.23, "mean_angstrom": 3.05, "film_atoms": 12, "film_atoms_near_the_least": 3, "near_means_within_angstrom": 0.35}, "Sn–Zr": {"least_angstrom": 3.24, "mean_angstrom": 3.75, "film_atoms": 12, "film_atoms_near_the_least": 2, "near_means_within_angstrom": 0.35}}, "in_the_top_angstrom_of_a_cell_of_the_bare_face": "2 O and 2 Zr", "area_angstrom2": 113.6, "film_principal_strains": [0.0208, 0.0018], "angle_as_laid_between_film_shortest_in_plane_bond_and_face_shortest_repeat_degrees": 14.8, "k_mesh": [4, 2, 1], "electron_barrier_with_HSE06_edges_eV": 1.41, "ceramic_HSE06_gap_on_its_mesh_eV": 5.71, "barrier_range_over_the_middle_atoms_eV": 0.35, "barrier_definition": "The bulk's HSE06 conduction edge, lined up on the electrostatic potential at the slab's middle atoms, less the slab's r²SCAN+rVV10 Fermi level. The range is the span of those atoms' line-ups. That span is between single sites of a thin, relaxed slab, and isn't the mean's error. In 173 test designs the innermost atoms alone moved the mean by at most about 0.25 eV.", "bulk_HSE06_and_r2SCAN_edges_seconds_on_16_CPUs": 43, "structure_relaxed_by_PET_MAD": {"cell_angstrom": [[-6.321, 0.0, 0.0], [0.0, -17.967, 0.0], [0.0, 0.0, 30.064]], "elements": ["O", "O", "O", "O", "O", "O", "O", "O", "O", "O", "Zr", "Zr", "Zr", "Zr", "Zr", "Zr", "Zr", "Zr", "Zr", "Zr", "O", "O", "O", "O", "O", "O", "O", "O", "O", "O", "O", "O", "O", "O", "O", "O", "O", "O", "O", "O", "Zr", "Zr", "Zr", "Zr", "Zr", "Zr", "Zr", "Zr", "Zr", "Zr", "O", "O", "O", "O", "O", "O", "O", "O", "O", "O", "O", "O", "O", "O", "O", "O", "O", "O", "O", "O", "Zr", "Zr", "Zr", "Zr", "Zr", "Zr", "Zr", "Zr", "Zr", "Zr", "O", "O", "O", "O", "O", "O", "O", "O", "O", "O", "Sn", "Sn", "Sn", "Sn", "Sn", "Sn", "Sn", "Sn", "Sn", "Sn", "Sn", "Sn", "Sn", "Sn", "Sn", "Sn", "Sn", "Sn", "Sn", "Sn", "Sn", "Sn", "Sn", "Sn", "Sn", "Sn", "Sn", "Sn", "Sn", "Sn", "Sn", "Sn", "Sn", "Sn", "Sn", "Sn", "Sn", "Sn", "Sn", "Sn", "Sn", "Sn", "Sn", "Sn", "Sn", "Sn", "Sn", "Sn"], "positions_angstrom": [[-1.021, -12.389, 5.5], [-1.021, -8.796, 5.5], [-1.021, -5.202, 5.5], [-1.021, -1.609, 5.5], [-1.021, -15.983, 5.5], [-4.515, -14.33, 5.751], [-4.515, -10.736, 5.751], [-4.515, -7.143, 5.751], [-4.515, -3.549, 5.751], [-4.515, -17.923, 5.751], [-5.489, -12.501, 6.36], [-5.489, -8.908, 6.36], [-5.489, -5.314, 6.36], [-5.489, -1.721, 6.36], [-5.489, -16.095, 6.36], [-2.247, -14.448, 6.455], [-2.247, -10.854, 6.455], [-2.247, -7.261, 6.455], [-2.247, -3.668, 6.455], [-2.247, -0.074, 6.455], [-3.082, -12.584, 7.049], [-3.082, -8.99, 7.049], [-3.082, -5.397, 7.049], [-3.082, -1.803, 7.049], [-3.082, -16.177, 7.049], [-0.366, -14.265, 7.276], [-0.366, -10.671, 7.276], [-0.366, -7.078, 7.276], [-0.366, -3.484, 7.276], [-0.366, -17.858, 7.276], [-5.256, -12.48, 8.438], [-5.256, -8.886, 8.438], [-5.256, -5.293, 8.438], [-5.256, -1.7, 8.438], [-5.256, -16.073, 8.438], [-2.499, -14.374, 8.737], [-2.499, -10.78, 8.737], [-2.499, -7.187, 8.737], [-2.499, -3.594, 8.737], [-2.499, 0.0, 8.737], [-3.353, -12.577, 9.327], [-3.353, -8.984, 9.327], [-3.353, -5.39, 9.327], [-3.353, -1.797, 9.327], [-3.353, -16.171, 9.327], [-0.192, -14.374, 9.327], [-0.192, -10.78, 9.327], [-0.192, -7.187, 9.327], [-0.192, -3.594, 9.327], [-0.192, 0.0, 9.327], [-1.045, -12.587, 10.003], [-1.057, -8.986, 10.006], [-1.057, -5.36, 10.01], [-1.046, -1.759, 10.004], [-1.085, -16.158, 9.982], [-4.582, -14.26, 10.233], [-4.664, -10.688, 10.241], [-4.659, -7.108, 10.227], [-4.666, -3.527, 10.24], [-4.574, -17.949, 10.232], [-3.141, -12.376, 11.442], [-3.22, -8.895, 11.394], [-3.225, -5.349, 11.393], [-3.142, -1.902, 11.45], [-3.196, -16.114, 11.398], [-0.358, -14.408, 11.635], [-0.516, -10.784, 11.764], [-0.533, -7.164, 11.704], [-0.518, -3.54, 11.772], [-0.358, 0.072, 11.634], [-1.247, -12.698, 12.22], [-1.352, -8.986, 12.25], [-1.358, -5.347, 12.256], [-1.249, -1.636, 12.225], [-1.328, -16.154, 12.232], [-4.391, -14.341, 12.29], [-4.496, -10.714, 12.298], [-4.52, -7.146, 12.282], [-4.496, -3.582, 12.3], [-4.391, -17.924, 12.289], [-5.338, -12.566, 12.878], [-5.411, -8.932, 12.89], [-5.414, -5.373, 12.891], [-5.333, -1.738, 12.887], [-5.274, -16.141, 12.953], [-2.456, -14.311, 13.08], [-2.686, -10.437, 13.378], [-2.638, -7.118, 13.287], [-2.686, -3.838, 13.388], [-2.45, -17.932, 13.074], [-6.029, -25.13, 15.994], [-6.299, -19.153, 15.87], [-6.299, -31.108, 15.871], [-9.133, -25.116, 15.534], [-9.444, -19.106, 16.015], [-9.435, -31.146, 15.99], [-6.03, -28.127, 16.005], [-6.028, -22.134, 16.006], [-6.19, -16.147, 15.934], [-9.208, -28.175, 15.576], [-9.21, -22.061, 15.57], [-9.29, -16.144, 15.978], [-7.978, -28.128, 18.717], [-7.975, -22.139, 18.718], [-7.943, -16.149, 18.7], [-4.77, -28.127, 18.731], [-4.766, -22.141, 18.73], [-4.793, -16.149, 18.693], [-7.476, -25.134, 18.687], [-7.496, -19.142, 18.658], [-7.493, -31.125, 18.657], [-10.592, -25.133, 18.662], [-10.691, -19.159, 18.742], [-10.68, -31.106, 18.73], [-6.545, -25.135, 21.63], [-6.545, -19.146, 21.63], [-6.545, -31.124, 21.63], [-9.705, -25.135, 21.63], [-9.705, -19.146, 21.63], [-9.705, -31.124, 21.63], [-5.755, -28.129, 21.63], [-5.755, -22.14, 21.63], [-5.755, -16.151, 21.63], [-8.915, -28.129, 21.63], [-8.915, -22.14, 21.63], [-8.915, -16.151, 21.63], [-8.125, -28.129, 24.564], [-8.125, -22.14, 24.564], [-8.125, -16.151, 24.564], [-4.964, -28.129, 24.564], [-4.964, -22.14, 24.564], [-4.964, -16.151, 24.564], [-7.335, -25.135, 24.564], [-7.335, -19.146, 24.564], [-7.335, -31.124, 24.564], [-10.495, -25.135, 24.564], [-10.495, -19.146, 24.564], [-10.495, -31.124, 24.564]]}, "structure_relaxed_by_DFT": {"cell_angstrom": [[-6.321, 0.0, 0.0], [0.0, -17.967, 0.0], [0.0, 0.0, 30.064]], "elements": ["O", "O", "O", "O", "O", "O", "O", "O", "O", "O", "Zr", "Zr", "Zr", "Zr", "Zr", "Zr", "Zr", "Zr", "Zr", "Zr", "O", "O", "O", "O", "O", "O", "O", "O", "O", "O", "O", "O", "O", "O", "O", "O", "O", "O", "O", "O", "Zr", "Zr", "Zr", "Zr", "Zr", "Zr", "Zr", "Zr", "Zr", "Zr", "O", "O", "O", "O", "O", "O", "O", "O", "O", "O", "O", "O", "O", "O", "O", "O", "O", "O", "O", "O", "Zr", "Zr", "Zr", "Zr", "Zr", "Zr", "Zr", "Zr", "Zr", "Zr", "O", "O", "O", "O", "O", "O", "O", "O", "O", "O", "Sn", "Sn", "Sn", "Sn", "Sn", "Sn", "Sn", "Sn", "Sn", "Sn", "Sn", "Sn", "Sn", "Sn", "Sn", "Sn", "Sn", "Sn", "Sn", "Sn", "Sn", "Sn", "Sn", "Sn", "Sn", "Sn", "Sn", "Sn", "Sn", "Sn", "Sn", "Sn", "Sn", "Sn", "Sn", "Sn", "Sn", "Sn", "Sn", "Sn", "Sn", "Sn", "Sn", "Sn", "Sn", "Sn", "Sn", "Sn"], "positions_angstrom": [[-1.021, -12.389, 5.5], [-1.021, -8.796, 5.5], [-1.021, -5.202, 5.5], [-1.021, -1.609, 5.5], [-1.021, -15.983, 5.5], [-4.515, -14.33, 5.751], [-4.515, -10.736, 5.751], [-4.515, -7.143, 5.751], [-4.515, -3.549, 5.751], [-4.515, -17.923, 5.751], [-5.489, -12.501, 6.36], [-5.489, -8.908, 6.36], [-5.489, -5.314, 6.36], [-5.489, -1.721, 6.36], [-5.489, -16.095, 6.36], [-2.247, -14.448, 6.455], [-2.247, -10.854, 6.455], [-2.247, -7.261, 6.455], [-2.247, -3.668, 6.455], [-2.247, -0.074, 6.455], [-3.082, -12.584, 7.049], [-3.082, -8.99, 7.049], [-3.082, -5.397, 7.049], [-3.082, -1.803, 7.049], [-3.082, -16.177, 7.049], [-0.366, -14.265, 7.276], [-0.366, -10.671, 7.276], [-0.366, -7.078, 7.276], [-0.366, -3.484, 7.276], [-0.366, -17.858, 7.276], [-5.256, -12.48, 8.438], [-5.256, -8.886, 8.438], [-5.256, -5.293, 8.438], [-5.256, -1.7, 8.438], [-5.256, -16.073, 8.438], [-2.499, -14.374, 8.737], [-2.499, -10.78, 8.737], [-2.499, -7.187, 8.737], [-2.499, -3.594, 8.737], [-2.499, 0.0, 8.737], [-3.353, -12.577, 9.327], [-3.353, -8.984, 9.327], [-3.353, -5.39, 9.327], [-3.353, -1.797, 9.327], [-3.353, -16.171, 9.327], [-0.192, -14.374, 9.327], [-0.192, -10.78, 9.327], [-0.192, -7.187, 9.327], [-0.192, -3.594, 9.327], [-0.192, 0.0, 9.327], [-1.051, -12.586, 9.898], [-1.065, -8.979, 9.946], [-1.066, -5.369, 9.947], [-1.055, -1.763, 9.891], [-1.09, -16.158, 9.942], [-4.582, -14.267, 10.202], [-4.646, -10.698, 10.209], [-4.647, -7.119, 10.202], [-4.645, -3.541, 10.208], [-4.58, -17.956, 10.201], [-3.102, -12.386, 11.423], [-3.201, -8.905, 11.365], [-3.205, -5.358, 11.366], [-3.107, -1.891, 11.428], [-3.219, -16.128, 11.354], [-0.38, -14.393, 11.608], [-0.547, -10.796, 11.689], [-0.546, -7.164, 11.646], [-0.548, -3.533, 11.685], [-0.387, 0.05, 11.612], [-1.232, -12.701, 12.309], [-1.327, -8.997, 12.224], [-1.333, -5.336, 12.225], [-1.238, -1.644, 12.324], [-1.342, -16.157, 12.217], [-4.397, -14.361, 12.258], [-4.451, -10.728, 12.264], [-4.498, -7.151, 12.262], [-4.449, -3.577, 12.264], [-4.396, -17.922, 12.256], [-5.317, -12.552, 12.762], [-5.41, -8.942, 12.802], [-5.411, -5.366, 12.803], [-5.316, -1.764, 12.772], [-5.304, -16.144, 12.894], [-2.488, -14.388, 13.02], [-2.662, -10.424, 13.345], [-2.647, -7.123, 13.247], [-2.648, -3.836, 13.343], [-2.49, -17.874, 13.027], [-6.065, -25.117, 15.86], [-6.866, -19.164, 15.456], [-6.861, -31.071, 15.457], [-9.173, -25.106, 15.513], [-10.06, -19.124, 15.841], [-10.053, -31.102, 15.838], [-6.034, -28.147, 15.857], [-6.028, -22.087, 15.856], [-6.427, -16.135, 15.841], [-9.242, -28.172, 15.546], [-9.235, -22.044, 15.543], [-9.57, -16.13, 15.896], [-8.05, -28.124, 18.615], [-8.053, -22.113, 18.615], [-8.002, -16.135, 18.572], [-4.865, -28.124, 18.624], [-4.867, -22.114, 18.623], [-4.836, -16.136, 18.609], [-7.675, -25.118, 18.528], [-7.462, -19.136, 18.393], [-7.459, -31.103, 18.393], [-10.796, -25.119, 18.558], [-10.666, -19.143, 18.68], [-10.663, -31.096, 18.677], [-6.561, -25.121, 21.528], [-6.561, -19.132, 21.528], [-6.561, -31.11, 21.528], [-9.722, -25.121, 21.528], [-9.722, -19.132, 21.528], [-9.722, -31.11, 21.528], [-5.771, -28.115, 21.528], [-5.771, -22.126, 21.528], [-5.771, -16.137, 21.528], [-8.932, -28.115, 21.528], [-8.932, -22.126, 21.528], [-8.932, -16.137, 21.528], [-8.142, -28.115, 24.462], [-8.142, -22.126, 24.462], [-8.142, -16.137, 24.462], [-4.981, -28.115, 24.462], [-4.981, -22.126, 24.462], [-4.981, -16.137, 24.462], [-7.351, -25.121, 24.462], [-7.351, -19.132, 24.462], [-7.351, -31.11, 24.462], [-10.512, -25.121, 24.462], [-10.512, -19.132, 24.462], [-10.512, -31.11, 24.462]]}, "notes_on_the_results": {"warnings": ["The ceramic's top, from which the height is taken, is at its highest O, and 0.20 Å above the bare face's. Of the atoms in its outer 1 Å, 3 of 10 O have risen by 0.10 to 0.20 Å, 2 of 10 Zr have risen by 0.11 to 0.13 Å and 6 of 10 O have sunk by 0.11 to 0.15 Å. The rest have kept their heights within 0.1 Å."]}, "run_times": ["search of a film's placings with PET-MAD (138 atoms): 149 s on 16 vCPUs (AMD EPYC).", "r²SCAN+rVV10 relaxation of a slab, 5 runs (48 to 138 atoms): 29 to 861 s each on 16 vCPUs (AMD EPYC).", "r²SCAN+rVV10 levels of a slab (138 atoms): 106 s on 16 vCPUs (AMD EPYC)."]}